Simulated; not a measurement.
{"formula": "Ag4TeSe2", "space_group": "P1", "property": "band gap under pressure", "method": {"name": "r²SCAN, from cells of slightly less and more volume with the shape and atoms relaxed, at 0 K", "program": "dft", "known_error": "In our tests of r²SCAN on nine mostly stiff crystals without moments, the gap's dE/d ln V was on average 1.0 eV from the measured one and its dE/dP 7 meV per GPa, though a soft crystal's error per GPa can be many times that."}, "notes": ["The slopes leave out spin–orbit coupling, which can change them.", "The remaining notes are on the crystal's structure and ground state.", "r²SCAN puts Cu's and Ag's filled d levels too high, so such a compound's gap is typically 0.6 to 1.1 eV too narrow, and can close."], "caution": "Some of these results are doubtful; see the notes after them.", "values": {"gap_slope_with_pressure_meV_per_GPa": -24.8, "gap_slope_with_log_volume_eV": 0.93, "least_direct_gap_slope_with_log_volume_eV": 0.91, "hydrostatic_bulk_modulus_GPa": 37.3}, "structure": {"cell": {"a": 6.46, "b": 6.595, "c": 8.946, "alpha": 114.91, "beta": 102.19, "gamma": 96.98}, "sites": [["Ag", "1a", 0, 0, 0], ["Ag", "1a", -0.0071, 0.1, 0.4292], ["Ag", "1a", -0.0212, 0.4931, 0.95], ["Ag", "1a", 0.07, 0.7106, 0.5234], ["Ag", "1a", 0.4442, 0.1371, 0.015], ["Ag", "1a", 0.5738, 0.6783, 0.8813], ["Ag", "1a", 0.2891, 0.5231, 0.2554], ["Ag", "1a", 0.6822, 0.3515, 0.5845], ["Te", "1a", 0.4405, 0.0752, 0.693], ["Te", "1a", 0.6134, 0.7846, 0.2157], ["Se", "1a", 0.138, 0.4796, 0.7135], ["Se", "1a", 0.3194, 0.1352, 0.2755], ["Se", "1a", 0.7409, 0.8278, 0.6916], ["Se", "1a", 0.8514, 0.4545, 0.1899]], "relaxed_in": "r²SCAN", "starting_structure": "a calculated one from the Alexandria database"}, "ground_state": {"method": "r²SCAN", "program": "dft", "energy_above_hull_meV_per_atom": 38, "band_gap_eV": 0.49, "band_gap_with_spin_orbit_eV": 0.47, "magnetic_order": "none"}, "notes_on_the_results": {"notes": ["With 2% less and more volume (steps of 0.02 in ln V), and the shape and atoms relaxed, the pressure changes by +0.80 and −0.69 GPa, which is a bulk modulus of 37.3 GPa. Each 1% of volume changes a by 0.05%, b by 0.70% and c by 0.18%, and the angles too.", "The r²SCAN gap changes by −18 meV when squeezed and by +19 meV when stretched, so dE/d ln V is 0.93 eV and dE/dP is −24.8 meV per GPa.", "The least direct gap changes by −20 meV when squeezed and by +16 meV when stretched, so its dE/d ln V is 0.91 eV and its dE/dP is −24.5 meV per GPa.", "A slope of under 1 eV in the volume is within the method's error, so even its sign is unsure.", "The remaining notes are on the crystal's structure and ground state.", "The crystal's relaxation moved far from the starting structure."]}, "run_times": {"this_property": ["r²SCAN relaxation in a fixed cell, 11 runs (14 atoms, 120 k-points): from 40 s (4 steps) to 93 s (7 steps) on 16 vCPUs (AMD EPYC), summing to 13 min.", "r²SCAN single point with band energies, 3 runs (14 atoms, 72 k-points, bands at 87 k-points): 19 to 20 s each on 16 vCPUs (AMD EPYC), summing to 59 s.", "Together these used 3.6 vCPU-hours."]}}